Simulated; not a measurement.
{"formula": "Sc2SeS2", "space_group": "Immm", "property": "lattice thermal conductivity", "of": {"temperature_K": 300}, "method": {"name": "the phonons' Boltzmann equation with three-phonon, four-phonon and isotope scattering, and wave-like tunnelling between branches, on forces from r²SCAN", "program": "The DFT code, phono3py 4.13 and FourPhonon 1.3, with our own scripts for the force constants", "known_error": "In our test of r²SCAN near 300 K on 44 crystals that are bonded in three dimensions, it lay typically 13% above single crystals' measured values and 50% above polycrystals', and one in ten was off by a factor of 2."}, "notes": ["Se and S are ordered here on sites with like surroundings, over which a real sample may mix them at random. The conductivity is the ordered model's. Scattering by disorder is left out, so the disordered alloy's may be several times lower, above all where it mixes unlike masses.", "The conductivity is a mean over directions, for the perfect lattice as it is at 0 K, whether or not that survives to this temperature.", "The force constants were fitted to the forces in 138 randomly displaced supercells, with Born charges found by perturbation theory with r²SCAN.", "The strongest bonds set the cubic forces' share, which says little of a loosely held atom.", "The carriers' medians are weighted by the heat that each mode carries, and that of the free path needn't be the product of the other two. These medians follow whichever modes still carry the heat, so more scattering can raise them.", "Branches are counted from the lowest at each wavevector.", "The phonons' mesh has 2,470 wavevectors, and a listed mode's share of the heat is that of all its equivalent wavevectors together. The modes nearest Γ also stand for the longer waves that the mesh misses, so their shares, and those of the lowest frequencies, depend on the mesh.", "Tunnelling between branches is in the conductivity, and is left out of the shares of the heat and of the medians.", "The grains' walls are taken to scatter every phonon. The values by axis within one grain have the bulk crystal's tunnelling.", "Wavevectors q are in the reciprocal axes of the conventional cell.", "The remaining notes are on the crystal's structure and ground state.", "The gap in r²SCAN is typically 20 to 30% too narrow, by our tests."], "structure": {"cell": {"a": 3.765, "b": 5.112, "c": 11.86}, "sites": [["Sc", "4i", 0, 0, 0.1631], ["Se", "2b", 0, 0.5, 0.5], ["S", "4j", 0.5, 0, 0.3098]], "relaxed_in": "r²SCAN", "starting_structure": "a calculated one, made by putting other elements into a structure from the Materials Project or the Crystallography Open Database and relaxing it with the learned potential PET-OMat"}, "values": {"conductivity_W_per_m_K": 10, "conductivity_by_axis_W_per_m_K": {"a": 13, "b": 9.8, "c": 7.7}, "isotopically_pure_conductivity_W_per_m_K": 10, "conductivity_in_100_nm_grains_W_per_m_K": 5.8, "conductivity_by_axis_within_one_100_nm_grain_W_per_m_K": {"a": 7.5, "b": 6.2, "c": 3.6}, "frequency_below_which_heat_is_carried_in_100_nm_grains_cm-1": {"50%": 104, "90%": 215}, "percent_of_heat_by_the_lowest_three_branches_in_100_nm_grains": 57, "lattice_thermal_diffusivity_mm2_per_s": 6.1, "isochoric_heat_capacity_MJ_per_m3_K": 1.66, "heat_carriers": {"median_free_path_nm": 39, "median_speed_km_per_s": 2.9, "median_lifetime_ps": 14, "percent_of_heat_capacity_that_carries_half_the_heat": 1.7}, "frequency_below_which_heat_is_carried_cm-1": {"50%": 67, "90%": 180}, "percent_of_heat_by_frequency_cm-1": {"0 to 25": 20, "25 to 50": 22, "50 to 75": 12, "75 to 100": 13, "100 to 125": 11, "125 to 150": 7, "150 to 175": 4, "175 to 200": 3, "200 to 225": 2, "225 to 250": 0, "over 250": 5}, "percent_of_heat_by_branch": {"1": 23, "2": 27, "3": 23, "4": 9, "5": 5, "6": 3, "7 to 15": 10}, "modes_that_carry_the_most_heat": [{"branch": 1, "at": "q = (1/19, 0, 0)", "equivalent_wavevectors": 2, "frequency_cm-1": 16, "speed_km_per_s": 3.3, "lifetime_ps": 860, "percent_of_heat": 4.4}, {"branch": 2, "at": "q = (0, 1/13, 0)", "equivalent_wavevectors": 2, "frequency_cm-1": 16, "speed_km_per_s": 3.2, "lifetime_ps": 700, "percent_of_heat": 3.9}, {"branch": 3, "at": "q = (0, 0, 1/5)", "equivalent_wavevectors": 2, "frequency_cm-1": 27, "speed_km_per_s": 4.8, "lifetime_ps": 220, "percent_of_heat": 3.0}, {"branch": 1, "at": "q = (1/19, 0, 1/5)", "equivalent_wavevectors": 4, "frequency_cm-1": 21, "speed_km_per_s": 2.9, "lifetime_ps": 380, "percent_of_heat": 3.0}, {"branch": 1, "at": "q = (0, 0, 1/5)", "equivalent_wavevectors": 2, "frequency_cm-1": 14, "speed_km_per_s": 2.5, "lifetime_ps": 740, "percent_of_heat": 2.7}, {"branch": 1, "at": "q = (0, 1/13, 0)", "equivalent_wavevectors": 2, "frequency_cm-1": 12, "speed_km_per_s": 2.5, "lifetime_ps": 790, "percent_of_heat": 2.6}, {"branch": 2, "at": "q = (1/19, 0, 1/5)", "equivalent_wavevectors": 4, "frequency_cm-1": 23, "speed_km_per_s": 3.2, "lifetime_ps": 260, "percent_of_heat": 2.5}, {"branch": 3, "at": "q = (1/19, 0, 0)", "equivalent_wavevectors": 2, "frequency_cm-1": 30, "speed_km_per_s": 6.3, "lifetime_ps": 110, "percent_of_heat": 2.0}], "heat_capacity_weighted_anharmonic_linewidth_percent_of_frequency": 1.4, "cubic_forces_at_classical_thermal_displacements_percent_of_harmonic": 18, "four_phonon_percent_of_heat_carrying_phonons_scattering": 12, "tunnelling_percent_of_conductivity": 1}, "ground_state": {"method": "r²SCAN", "program": "dft", "energy_above_hull_meV_per_atom": 13, "magnetic_order": "none"}, "notes_on_the_results": {"notes": ["The conductivity would be 16% higher without four-phonon scattering, and unchanged in the relaxation-time approximation.", "Our own correction for the longest sound waves, which phono3py's mesh samples poorly, gives 12% of the conductivity.", "By the fitted force constants, the lowest optical mode at Γ is 78 cm⁻¹, moving the atoms mostly along b, with 66% of its kinetic energy on Se, 23% on Sc and 11% on S; and the lowest mode of the waves that double the cell, at q = (0, 1/2, 1/2), is 45 cm⁻¹, with 79% of its kinetic energy on Se and 11% on Sc.", "A separate calculation of its harmonic spectrum, by frozen waves, found no imaginary mode at its own wavevectors."]}, "run_times": {"this_property": ["Drawing of randomly displaced supercells: 1 s on 4 vCPUs (AMD EPYC).", "r²SCAN single point, 138 runs: from 11 s (20 atoms, 12 k-points) to 33 s (25 atoms, 20 k-points) on 4 vCPUs (AMD EPYC), summing to 46 min.", "r²SCAN single point, 4 runs (30 atoms, 3×3×3 k-mesh): 17 to 24 s each on 16 vCPUs (AMD EPYC), summing to 78 s.", "r²SCAN DFPT permittivity and Born charges with their ground state (5 atoms, 144 k-points, further k-points of its own for the field's response): 41 s on 4 vCPUs (AMD EPYC).", "phono3py and FourPhonon, phonon Boltzmann transport with three-phonon scattering and randomly sampled four-phonon processes, after a fit of force constants to given forces (5 atoms, 2,470 three-phonon q-points): 5.6 min on 16 vCPUs (AMD EPYC).", "Together these used 5.0 vCPU-hours."]}}